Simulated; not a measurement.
{"formula": "Ba2AgZn3", "space_group": "Fmmm", "property": "optical response and colour of a metal", "method": {"name": "r²SCAN", "program": "dft", "known_error": "In our tests on 21 metals, its reflectance near 633 nm missed the measured one by 4 percentage points in the median, but by 19 to 28 in copper, TiN and AuAl₂, and in an earlier test by 38 in VN."}, "notes": ["The spectrum is that of independent particles, without local fields or spin–orbit coupling. The free electrons' damping isn't calculated, but taken as 0.1 eV. The transitions between bands are smeared by 0.1 eV, and their lifetimes, which would smooth peaks and dips, are left out.", "A reflectance is a flat surface's at normal incidence, and the colour is that of its mirror reflection in daylight. They and ε are means over polarisations. The film is free-standing and has that mean ε, and the sunlight is AM1.5G. The sphere is far smaller than the wavelength, and a value for a range is a mean over photon energy.", "The lowest plasmon is taken as the first energy at which ε₁ rises through zero with an ε₂ under 2, or under 5 if that zero is sharp. The strongest peak of energy loss can lie far higher. Over 8 eV ε₁ often grazes zero, so the plasmon can be many eV wide, and another zero could have counted. Its energy hasn't been tested against measurement."], "values": {"unscreened_plasma_energy_of_free_electrons_eV": 3.94, "least_unscreened_plasma_energy_over_polarisations_eV": 3.62, "polarisation_of_plasmon_and_onset": "along c", "lowest_plasmon_eV": 8.51, "interband_onset_eV": null, "reflectance_percent": {"450 nm": 61, "550 nm": 68, "633 nm": 70, "650 nm": 70}, "permittivity_at_633_nm": {"ε1": -12, "ε2": 9.6}, "interband_ε2": {"0.5 eV": 56, "0.75 eV": 47, "1 eV": 38, "1.25 eV": 26, "1.5 eV": 14, "2 eV": 8.8, "3 eV": 2.9, "5 eV": 3.9}, "plasmonic_quality_−ε1/ε2_at_633_nm": 1.2, "colour_CIELAB": {"L*": 86, "a*": -1, "b*": 6, "C*": 6}, "sunlight_absorbed_by_an_opaque_piece_percent": 31, "daylight_through_a_10_nm_film_percent": 46, "width_of_hyperbolic_range_eV": 0.0, "absorption_of_a_small_sphere_in_water_um2_per_um3": {"400 to 700 nm": 42, "700 to 1350 nm": 5.6}, "mean_interband_ε2_from_800_to_2500_nm": 35}, "structure": {"cell": {"a": 9.163, "b": 9.318, "c": 16.096}, "sites": [["Ba", "8f", 0.25, 0.25, 0.25], ["Ba", "8g", 0.242, 0, 0], ["Ag", "8i", 0, 0, 0.1676], ["Zn", "8i", 0, 0, 0.3366], ["Zn", "16m", 0, 0.2443, 0.4177]], "relaxed_in": "r²SCAN", "starting_structure": "a calculated one from the Alexandria database"}, "ground_state": {"method": "r²SCAN", "program": "dft", "energy_above_hull_meV_per_atom": 27, "magnetic_order": "none"}, "notes_on_the_results": {"notes": ["The free electrons' plasma energy is 3.94 eV (3.6 along a, 4.1 along b and 4.1 along c). The plasmon is given for light polarised along c, where the crystal conducts best. With the transitions between bands, the lowest plasmon lies at 8.51 eV, where that polarisation's ε₁ rises through zero and ε₂, with the free electrons' part, is 1.2. By axis, the lowest plasmons are: 5.30 eV (a zero at 3.09 eV is too damped) along a, none under 8 eV along b and none under 8 eV along c.", "Up to 8 eV, the mean ε₂ of the transitions between bands has a local peak of 4.5 at 4.8 eV. For light polarised along c, the ε₂ of the transitions between bands is already over 1 at 0.3 eV, the lowest energy that is looked at, so no onset is given. A clear window, in which it stays under 1 just above the plasmon, is looked for only where the plasmon lies under 5 eV.", "At 633 nm, by axis, ε is −5.3 + 8.0i along a, −15 + 10i along b and −15 + 11i along c. Depending on the polarisation, it reflects 57% along a, 77% along b and 76% along c, a contrast of 20 points.", "Between 0.5 and 5 eV, a small sphere of it in water absorbs with its most prominent peak at 3.01 eV, where its cross-section for each volume is 103 μm² per μm³ and ε is −3.8 + 2.4i for the polarisation that absorbs most. The sphere's plasmon needs ε₁ near −3.5 and a small ε₂.", "From 3.10 eV to 4.84 eV, ε₁ is negative for one polarisation and positive for another, and that is the widest of several such stretches. But to count as hyperbolic it has to be larger in size than ε₂ in both, and no such range is 0.05 eV wide. Within that stretch it comes nearest at 4.36 eV, where ε is 2.0 + 4.2i along a, −0.95 + 4.2i along b and −1.4 + 3.8i along c."]}, "run_times": {"this_property": ["r²SCAN single point with independent-particle optics (12 atoms, 192 k-points, 48-point k-mesh for the optics, 190 bands, k·p interpolation between the k-points): 3.1 min on 4 vCPUs (AMD EPYC)."]}}